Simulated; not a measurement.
{"formula": "CsRbTeF6", "space_group": "P3", "property": "effective masses", "method": {"name": "r²SCAN without spin–orbit coupling or phonons, as the bare bands' conductivity masses, averaged over each edge's carriers at 300 K", "program": "The DFT code and BoltzTraP2 26.3.1"}, "notes": ["A carrier's mass is the harmonic mean over directions.", "The distance to the next band is the least at one k-point, among the states within 0.1 eV of the edge.", "Spin–orbit coupling on its heavy atoms can change the masses markedly.", "Values are capped at 50 mₑ. A heavier mass is only rough, and the interpolation's noise can make it far too light.", "Coordinates of k are in the reciprocal axes of the conventional cell.", "The remaining notes are on the crystal's structure and ground state.", "The gap of a halide in r²SCAN is typically 25 to 35% too narrow, by our tests.", "With spin–orbit coupling a gap in r²SCAN is usually too narrow, so it needn't be nearer the real one than the gap without."], "caution": "Some of these results are doubtful; see the notes after them.", "structure": {"cell": {"a": 6.656, "c": 4.407}, "sites": [["Cs", "1a", 0, 0, 0], ["Rb", "1b", "1/3", "2/3", 0.3912], ["Te", "1c", "2/3", "1/3", 0.7619], ["F", "3d", 0.022, 0.4527, 0.8887], ["F", "3d", 0.4108, 0.2462, 0.4705]], "relaxed_in": "r²SCAN", "starting_structure": "a calculated one from the Alexandria database"}, "values": {"electron_mass_mₑ": 4.3, "electron_masses_by_direction_mₑ": {"in the ab plane": "over 50", "along c": 1.5}, "electron_density_of_states_mass_mₑ": 11, "effective_density_of_conduction_states_at_300_K_per_cm3": 9.7e+20, "conduction_bottom_at": "L", "distance_to_the_next_conduction_band_eV": 0.48, "hole_mass_mₑ": 9.8, "hole_masses_by_direction_mₑ": {"in the ab plane": 8.2, "along c": 16}, "hole_density_of_states_mass_mₑ": 14, "effective_density_of_valence_states_at_300_K_per_cm3": 1.3e+21, "valence_top_at": "near k = (0.67, −0.33, 0.49)", "distance_to_the_next_valence_band_eV": 1.85}, "ground_state": {"method": "r²SCAN", "program": "dft", "energy_above_hull_meV_per_atom": 3, "magnetic_order": "none"}, "notes_on_the_results": {"notes": ["The conduction band comes within 0.02 eV of its bottom at a point near k = (0.67, −0.33, 0.49) too.", "Electrons, whose edge lies at L: 92 mₑ in the ab plane and 1.46 along c, with a harmonic mean of 4.25. Their band comes within 0.02 eV of that edge at a point near k = (0.67, −0.33, 0.49), where the gap counts as direct. Their density-of-states mass, with all bands and valleys, is 11.4 mₑ. At the edge's own wavevector, the next band lies 0.85 eV higher. Among the states within 0.1 eV of the edge, that vertical distance falls to about 0.48 eV."], "on_the_method": {"known_error": "We have no test on bands as narrow as its electrons' and holes', whose masses depend strongly on the functional, and whose real carriers often hop as small polarons."}}, "run_times": {"this_property": ["r²SCAN single point with band energies, 2 runs (9 atoms, 48 k-points): 5 s (bands at 1 k-point) and 9 s (bands at 74 k-points) on 4 vCPUs (AMD EPYC).", "r²SCAN single point with band energies, 4 runs (9 atoms, 48 k-points): from 8 s to 11 s (both of those: bands at 320 k-points) on 16 vCPUs, summing to 38 s.", "BoltzTraP2, band interpolation and Boltzmann transport (9 atoms, 4 bands, 596 irreducible k-points): 6 s on 4 vCPUs (Intel Xeon).", "Together these used 11 vCPU-minutes."]}}